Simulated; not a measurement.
{"formula": "Mg2Si", "space_group": "Fm-3m", "property": "vacancy", "of": {"defect": "Mg vacancy", "charge": 0}, "method": {"name": "r²SCAN supercell, relaxed in a fixed cell", "program": "dft", "known_error": "In 25 pure metals the vacancy's energy was 0.3 eV from the measured one on average and up to 1.1 eV off, and five vacancies other than O's in compounds with a gap were 0.2 to 1.1 eV too low; no alloy or metallic compound was checked, and of magnetic compounds only two oxides, whose O vacancies were 0.3 and 0.9 eV too high."}, "notes": ["It is in a supercell of 60 atoms that repeats every 11.9 Å.", "In the compound the chemical potential of Mg is at most its element's, and wherever it is lower, the vacancy costs less by as much.", "This functional tends to spread holes that may really be localised, with a distortion and a deep level, and no starting structure was made to localise one.", "Only the neutral defect was calculated, though in a crystal with a gap a charged one may cost less."], "caution": "Some of these results are doubtful; see the notes after them.", "values": {"formation_energy_with_its_atom_put_in_its_element_eV": 1.73, "the_same_with_no_atom_moved_eV": 2.2, "element_as": "hcp Mg (space group P6_3/mmc)", "change_of_net_moment_muB": 0.0}, "structure": {"cell": {"a": 6.338}, "sites": [["Mg", "8c", 0.25, 0.25, 0.25], ["Si", "4a", 0, 0, 0]], "relaxed_in": "r²SCAN", "starting_structure": "a measured one from the Crystallography Open Database"}, "ground_state": {"method": "r²SCAN", "program": "dft", "energy_above_hull_meV_per_atom": 0, "magnetic_order": "none"}, "notes_on_the_results": {"notes": ["Relaxing moves the nearest atoms: 4 Si by 0.11 Å outwards on average; 6 Mg by 0.19 Å inwards on average.", "The crystal's gap in r²SCAN is 0.44 eV, and the vacancy leaves 2.0 holes in the valence band or near it. Electrons or holes crowd the band of so small a cell, and an estimate of that, 0.25 eV, has been taken off the energy. Even so, the vacancy's energy can lie 0.5 eV from a lone one's.", "A learned potential (PET-OMat) gave DFT its first guess, and found no other low minimum by pushing the atoms around this vacancy.", "The remaining notes are on the crystal's structure and ground state.", "In r²SCAN, a gap as narrow as this crystal's is often half the real one, or less."]}, "run_times": {"this_property": ["The learned potential PET-OMat, relaxations of a supercell with a vacancy (59 atoms, 1 defect position): 33 s on 16 vCPUs (AMD EPYC).", "r²SCAN relaxation in a fixed cell, 2 runs (2×2×2 k-mesh): 60 s (60 atoms, 3 steps) and 61 s (59 atoms, 4 steps) on 16 vCPUs (Intel Xeon).", "r²SCAN single point, 3 runs (59 atoms): from 44 s to 82 s (both of those: 2×2×2 k-mesh, spin-polarised) on 16 vCPUs, summing to 3.4 min.", "r²SCAN single point, 3 runs: from 2 s (3 atoms, 160 k-points) to 53 s (59 atoms, 2×2×2 k-mesh) on 4 vCPUs (Intel Xeon), summing to 58 s.", "Together these used 99 vCPU-minutes.", "Its runs, timed or not, include those on the perfect crystal, but not any shared ones behind its element's energy."]}}